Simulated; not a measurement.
{"formula": "CaAl2O(BO3)2", "space_group": "R-3c", "property": "electric field gradients and quadrupole couplings", "method": {"name": "r²SCAN", "program": "dft", "known_error": "In our tests on 74 crystals, 83 quadrupole couplings of various elements lay typically 10% from the measured ones, and within 25% four times in five, though small ones can be far off."}, "notes": ["The gradients are for atoms at rest. Vzz is the tensor's principal value of largest size. A coupling is the size of eQVzz/h, for the isotope's tabulated quadrupole moment Q (Stone, IAEA, INDC(NDS)-0833, 2021). A site's number counts its element's sites in the structure's order.", "The remaining notes are on the crystal's structure and ground state.", "The gap in r²SCAN is typically 20 to 30% too narrow, by our tests."], "caution": "Some of these results are doubtful; see the notes after them.", "values": {"sites": {"Ca": {"Vzz_1e21_V_per_m2": -2.2, "asymmetry": 0.0, "isotope": "43Ca", "quadrupole_coupling_size_MHz": 2.18, "highest_NQR_line_MHz": 0.466}, "Al": {"Vzz_1e21_V_per_m2": -3.12, "asymmetry": 0.0, "Vzz_axis": "along c (towards a neighbouring O)", "isotope": "27Al", "quadrupole_coupling_size_MHz": 11.1, "highest_NQR_line_MHz": 3.32}, "B": {"Vzz_1e21_V_per_m2": 2.72, "asymmetry": 0.0, "isotope": "11B", "quadrupole_coupling_size_MHz": 2.67, "highest_NQR_line_MHz": 1.34}, "O1": {"Vzz_1e21_V_per_m2": 4.27, "asymmetry": 0.0, "isotope": "17O", "quadrupole_coupling_size_MHz": 2.64, "highest_NQR_line_MHz": 0.793}, "O2": {"Vzz_1e21_V_per_m2": 6.56, "asymmetry": 0.86, "isotope": "17O", "quadrupole_coupling_size_MHz": 4.06, "highest_NQR_line_MHz": 1.1}}}, "structure": {"cell": {"a": 4.821, "c": 46.664}, "sites": [["Ca", "6b", 0, 0, 0], ["Al", "12c", 0, 0, 0.2141], ["B", "12c", 0, 0, 0.1343], ["O", "6a", 0, 0, 0.25], ["O", "36f", 0.0316, 0.4033, 0.0314]], "relaxed_in": "r²SCAN", "starting_structure": "a calculated one from the Materials Project"}, "ground_state": {"method": "r²SCAN", "program": "dft", "energy_above_hull_meV_per_atom": 20, "magnetic_order": "none"}, "notes_on_the_results": {"notes": ["By Löwdin's projections, Al's p orbital along the axis of Vzz holds 0.39 electrons, and the two across it 0.36 each on average. These counts move charge from anions to cations, so they compare only between sites with like neighbours, and to about 0.03 electron. In our tests an imbalance of under 0.2 electron followed the gradient poorly.", "Where the asymmetry is near 1, Vzz's sign and axis say little."]}, "run_times": {"this_property": ["r²SCAN single point with electric field gradients (24 atoms, 128 k-points): 13 s on 4 vCPUs (AMD EPYC).", "r²SCAN single point (24 atoms, 128 k-points): 13 s on 4 vCPUs (AMD EPYC).", "Together these used 1.7 vCPU-minutes."]}}